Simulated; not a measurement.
{"formula": "SrMg2CrN4", "space_group": "Pmn2_1", "property": "phonon spectrum", "method": {"name": "harmonic phonons by finite displacements in r²SCAN", "program": "The DFT code for the forces and phonopy 4.13 for the interpolation, with our own scripts for the force constants and sums", "known_error": "In our tests of r²SCAN on insulators without moments, the highest optical frequency at Γ, without any longitudinal shift, was typically 1.3% from the measured one (91 crystals) and the entropy at 298 K 1.2% (62), with nine in ten within about 6 and 4%, but one soft polar mode was 30% too low."}, "notes": ["The force constants are from frozen waves at 8 distinct wavevectors, on a superlattice that is at least 10 Å across.", "The LO–TO splitting is from Born charges and ε∞ found by perturbation theory with r²SCAN.", "The optical frequencies at Γ are without the shift of the longitudinal modes.", "The sums over the modes are given whether or not the crystal survives to each temperature, and leave out anharmonicity and thermal expansion.", "An instability between the calculated wavevectors could be missed, as could a weak one to a uniform strain.", "The Debye temperature is that of a Debye spectrum with the same mean frequency, and can lie far from the usual one, which rests on the sound waves.", "The dispersion's lines are in the reciprocal axes of the conventional cell, and run from Γ up to the wave that doubles the primitive cell. A point with * is interpolated, which is least sure for the lowest branches, and can make a real mode imaginary. At ζ = 0 the longitudinal modes have their shift for that direction.", "Wavevectors q are in the reciprocal axes of the conventional cell.", "The remaining notes are on the crystal's structure and ground state.", "The gap in r²SCAN is typically 20 to 30% too narrow, by our tests."], "caution": "Some of these results are doubtful; see the notes after them.", "values": {"has_imaginary_modes": null, "highest_frequency_cm-1": 912, "optical_frequencies_at_gamma_cm-1": [91, 100, 124, 154, 166, 171, 175, 215, 217, 240, 255, 269, 270, 271, 304, 306, 316, 322, 326, 345, 355, 374, 376, 390, 398, 435, 437, 438, 452, 492, 508, 508, 512, 542, 545, 545, 550, 683, 717, 728, 769, 772, 831, 886, 898], "highest_longitudinal_frequency_at_gamma_cm-1": 912, "frequencies_at_zone_boundary_cm-1": {"q = (0, 1/2, 0)": [8, 64, 76, 90, 92, 127, 161, 163, 183, 190, 207, 220, 230, 232, 258, 266, 298, 299, 299, 302, 313, 326, 354, 359, 377, 377, 385, 393, 433, 441, 446, 451, 487, 507, 516, 529, 538, 546, 548, 569, 720, 721, 762, 783, 814, 828, 892, 903], "q = (1/2, 1/2, 0)": [57, 57, 99, 99, 121, 121, 159, 159, 195, 195, 213, 213, 260, 260, 266, 266, 279, 279, 301, 301, 316, 316, 346, 346, 368, 368, 398, 398, 438, 438, 450, 450, 482, 482, 523, 523, 546, 546, 562, 562, 724, 724, 748, 748, 847, 847, 896, 896], "q = (0, 0, 1/2)": [61, 61, 78, 78, 123, 123, 171, 171, 175, 175, 207, 207, 226, 226, 255, 255, 280, 280, 301, 301, 340, 340, 351, 351, 392, 392, 394, 394, 436, 436, 460, 460, 504, 504, 513, 513, 541, 541, 557, 557, 698, 698, 803, 803, 825, 825, 894, 894], "q = (0, 1/2, 1/2)": [63, 63, 99, 99, 129, 129, 170, 170, 183, 183, 199, 199, 230, 230, 249, 249, 266, 266, 306, 306, 321, 321, 344, 344, 373, 373, 397, 397, 439, 439, 456, 456, 518, 518, 525, 525, 534, 534, 560, 560, 729, 729, 807, 807, 818, 818, 894, 894], "q = (1/2, 1/2, 1/2)": [80, 80, 122, 122, 125, 125, 164, 164, 185, 185, 218, 218, 225, 225, 243, 243, 280, 280, 301, 301, 305, 305, 351, 351, 371, 371, 408, 408, 437, 437, 477, 477, 486, 486, 520, 520, 531, 531, 553, 553, 735, 735, 801, 801, 835, 835, 891, 891], "q = (1/2, 0, 1/2)": [83, 83, 116, 116, 133, 133, 154, 154, 166, 166, 196, 196, 250, 250, 266, 266, 292, 292, 300, 300, 314, 314, 343, 343, 385, 385, 402, 402, 438, 438, 465, 465, 486, 486, 515, 515, 534, 534, 573, 573, 696, 696, 784, 784, 847, 847, 893, 893], "q = (1/2, 0, 0)": [85, 85, 90, 90, 144, 144, 146, 146, 182, 182, 209, 209, 238, 238, 275, 275, 295, 295, 299, 299, 330, 330, 346, 346, 381, 381, 406, 406, 437, 437, 446, 446, 495, 495, 513, 513, 542, 542, 552, 552, 704, 704, 738, 738, 868, 868, 898, 898]}, "dispersion_cm-1": {"(ζ, 0, 0)": {"ζ = 0": [0, 0, 0, 91, 100, 124, 154, 166, 175, 175, 215, 217, 240, 255, 269, 270, 271, 306, 316, 322, 326, 345, 345, 355, 374, 377, 390, 414, 435, 437, 440, 452, 492, 508, 509, 512, 545, 545, 547, 550, 683, 717, 728, 772, 831, 886, 898, 899], "ζ = 1/4*": [48, 48, 74, 106, 109, 130, 152, 164, 177, 183, 203, 208, 244, 259, 263, 270, 282, 305, 307, 313, 332, 332, 339, 356, 377, 387, 389, 412, 437, 437, 440, 450, 492, 503, 511, 513, 543, 545, 549, 552, 689, 720, 723, 759, 846, 882, 898, 898], "ζ = 1/2": [85, 85, 90, 90, 144, 144, 146, 146, 182, 182, 209, 209, 238, 238, 275, 275, 295, 295, 299, 299, 330, 330, 346, 346, 381, 381, 406, 406, 437, 437, 446, 446, 495, 495, 513, 513, 542, 542, 552, 552, 704, 704, 738, 738, 868, 868, 898, 898]}, "(0, ζ, 0)": {"ζ = 0": [0, 0, 0, 91, 100, 124, 154, 171, 174, 175, 215, 219, 240, 255, 270, 271, 282, 304, 306, 316, 322, 326, 347, 355, 376, 390, 398, 408, 435, 437, 438, 453, 492, 509, 512, 517, 542, 545, 550, 569, 683, 717, 769, 770, 812, 831, 886, 912], "ζ = 1/4*": [42, 52, 76, 86, 99, 125, 144, 166, 171, 177, 215, 221, 223, 244, 270, 278, 291, 299, 304, 314, 314, 328, 349, 365, 366, 386, 395, 396, 433, 441, 441, 452, 490, 511, 512, 521, 540, 546, 549, 568, 703, 719, 766, 776, 813, 830, 889, 908], "ζ = 1/2": [8, 64, 76, 90, 92, 127, 161, 163, 183, 190, 207, 220, 230, 232, 258, 266, 298, 299, 299, 302, 313, 326, 354, 359, 377, 377, 385, 393, 433, 441, 446, 451, 487, 507, 516, 529, 538, 546, 548, 569, 720, 721, 762, 783, 814, 828, 892, 903]}, "(0, 0, ζ)": {"ζ = 0": [0, 0, 0, 91, 101, 124, 154, 166, 171, 185, 216, 217, 240, 255, 269, 270, 271, 304, 306, 316, 325, 345, 355, 374, 376, 377, 392, 398, 436, 437, 438, 452, 495, 508, 509, 512, 542, 545, 547, 550, 683, 728, 769, 772, 831, 841, 895, 898], "ζ = 1/4*": [43, 60, 67, 94, 115, 118, 160, 163, 167, 169, 208, 216, 233, 240, 261, 271, 280, 290, 303, 305, 333, 341, 361, 364, 370, 387, 396, 400, 436, 438, 447, 457, 499, 505, 511, 514, 540, 546, 550, 553, 686, 717, 779, 794, 824, 839, 894, 896], "ζ = 1/2": [61, 61, 78, 78, 123, 123, 171, 171, 175, 175, 207, 207, 226, 226, 255, 255, 280, 280, 301, 301, 340, 340, 351, 351, 392, 392, 394, 394, 436, 436, 460, 460, 504, 504, 513, 513, 541, 541, 557, 557, 698, 698, 803, 803, 825, 825, 894, 894]}}, "density_of_states": {"bin_width_cm-1": 50, "percent_of_modes": [1, 6, 6, 9, 8, 9, 10, 8, 7, 6, 10, 4, 0, 1, 4, 3, 4, 4, 0]}, "mean_frequency_cm-1": 400, "mean_frequency_by_element_cm-1": {"Sr": 138, "Mg": 310, "Cr": 408, "N": 508}, "debye_temperature_of_the_mean_frequency_K": 767, "widest_gap_cm-1": 110, "branch_groups": [{"branches": 28, "range_cm-1": [0, 414], "kinetic_energy_percent": {"Mg": 37, "N": 28, "Sr": 21, "Cr": 14}}, {"branches": 12, "range_cm-1": [433, 573], "kinetic_energy_percent": {"N": 81, "Mg": 13}}, {"branches": 8, "range_cm-1": [683, 912], "kinetic_energy_percent": {"N": 79, "Cr": 20}}], "zero_point_energy_meV_per_atom": 74.4, "vibrational_free_energy_meV_per_atom": {"50 K": 74, "100 K": 73, "200 K": 65, "298 K": 50, "600 K": -29, "1000 K": -189}, "vibrational_entropy_J_per_K_mol_atoms": {"50 K": 1.1, "100 K": 4.1, "200 K": 11.2, "298 K": 17.6, "600 K": 32.1, "1000 K": 44.1}, "isochoric_heat_capacity_J_per_K_mol_atoms": {"50 K": 2.4, "100 K": 6.7, "200 K": 14.0, "298 K": 18.1, "600 K": 22.7, "1000 K": 24.1}, "isochoric_specific_heat_at_298_K_J_per_g_K": 0.593, "mean_on_site_force_constant_N_per_m": {"Sr": 131, "Mg": 156, "Cr": 699, "N": 253}, "rms_displacement_along_one_axis_at_298_K_Å": null, "rms_displacement_along_one_axis_at_0_K_Å": null, "rms_displacement_by_axis_at_298_K_Å": null}, "structure": {"cell": {"a": 7.235, "b": 5.597, "c": 5.391}, "sites": [["Sr", "2a", 0, 0.1592, 0], ["Mg", "4b", 0.2433, 0.333, 0.4862], ["Cr", "2a", 0, 0.8011, 0.4772], ["N", "2a", 0, 0.1175, 0.512], ["N", "2a", 0, 0.739, 0.1604], ["N", "4b", 0.1924, 0.6755, 0.6116]], "relaxed_in": "r²SCAN", "starting_structure": "a calculated one from the Alexandria database"}, "ground_state": {"method": "r²SCAN", "program": "dft", "energy_above_hull_meV_per_atom": 43, "magnetic_order": "none"}, "notes_on_the_results": {"notes": ["The mode of 8 cm⁻¹ at q = (0, 1/2, 0) is within the calculation's noise of zero, and so might be imaginary.", "The zone's boundary is listed only where a wave doubles the cell. The softest mode there has 54% of its kinetic energy on Sr, 25% on N and 19% on Mg.", "A mode at Γ or on the zone's boundary is too soft, beside the calculation's noise, to be sure of its frequency or that it's real, so the displacements are unsettled and may be far off, and the sums at 50 to 200 K are less sure than the rest."]}, "run_times": {"this_property": ["r²SCAN single point (16 atoms, 128 k-points): 23 s on 4 vCPUs (AMD EPYC).", "r²SCAN single point, 118 runs: from 11 s (16 atoms, 128 k-points) to 31 s (32 atoms, 64 k-points) on 16 vCPUs, summing to 40 min.", "r²SCAN DFPT permittivity and Born charges with their ground state (16 atoms, 72 k-points, further k-points of its own for the field's response): 22 s on 16 vCPUs (AMD EPYC).", "phonopy, phonon spectrum and thermal properties from given force constants (16 atoms): 4 s on 4 vCPUs (AMD EPYC).", "phonopy, phonon density of states from given force constants (16 atoms): 3 s on 4 vCPUs (AMD EPYC).", "phonopy, phonon dispersion from given force constants (16 atoms): 2 s on 4 vCPUs (AMD EPYC).", "Together these used 11 vCPU-hours."]}}